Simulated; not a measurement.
{"formula": "Zr2CuSb3", "space_group": "P-4m2", "property": "relaxed structure and formation energy", "method": {"name": "r²SCAN", "program": "dft", "known_error": "On compounds other than oxides and halides in our tests, it missed measured formation enthalpies by 0.06 eV per atom and volumes by 1.6% on average."}, "notes": ["A learned potential took the relaxation's first steps, and DFT finished it. No distortion of lower symmetry was looked for, except any that an order of spins or orbitals brings, so the crystal may be unstable against one.", "The values with spin–orbit coupling rest on a further run, with no atom moved. All the others leave it out.", "The hull is built from a list of measured and predicted phases of these elements, in the same method. Most of those were relaxed by a learned potential and then loosely by DFT, which in a few left the potential's cell as it was.", "In our tests the cohesive energies of 22 transition metals missed by 0.4 eV per atom on average, and a compound carries its elements' errors in proportion.", "The states at the Fermi level are averaged over about 0.1 eV.", "A label such as Sb1 counts that element's sites, in the structure's order.", "The formation energy is relative to ω-Zr (lower in r²SCAN than its usual form), fcc Cu and rhombohedral Sb.", "Our list of phases has no other structure of this formula, so none was compared."], "structure": {"cell": {"a": 3.926, "c": 8.633}, "sites": [["Zr", "2g", 0, 0.5, 0.2634], ["Cu", "1a", 0, 0, 0], ["Sb", "1b", 0.5, 0.5, 0], ["Sb", "2g", 0, 0.5, 0.6232]], "relaxed_in": "r²SCAN", "before_relaxation": {"source": "a measured one from the Crystallography Open Database", "space_group": "P-4m2", "cell": {"a": 3.94, "c": 8.697}, "sites": [["Zr", "2g", 0, 0.5, 0.2635], ["Cu", "1a", 0, 0, 0], ["Sb", "1b", 0.5, 0.5, 0], ["Sb", "2g", 0, 0.5, 0.6165]]}}, "values": {"formation_energy_eV_per_atom": -0.528, "energy_above_hull_meV_per_atom": 65, "cohesive_energy_eV_per_atom": 4.35, "band_gap_eV": 0.0, "states_at_fermi_level_per_eV_per_atom": 0.45, "unenhanced_sommerfeld_coefficient_mJ_per_K2_per_mol_of_atoms": 1.06, "density_g_per_cm3": 7.63, "volume_Å3_per_atom": 22.18, "magnetic_order": "none", "formation_energy_with_spin_orbit_eV_per_atom": -0.528, "band_gap_with_spin_orbit_eV": 0.0, "states_at_fermi_level_with_spin_orbit_per_eV_per_atom": 0.48, "dimensions_of_bonding": 3, "is_polar": false, "nearest_neighbours_Å": {"Cu–Sb": 2.78, "Zr–Sb": 2.94}, "neighbours": {"Zr": "7 Sb (4 at 2.94, 2 at 3.00 and 1 at 3.11 Å) and 2 Cu at 3.00 Å", "Cu": "4 Sb at 2.78 Å and 4 Zr at 3.00 Å", "Sb1": "4 Cu at 2.78 Å and 4 Zr at 3.00 Å", "Sb2": "5 Zr (4 at 2.94 and 1 at 3.11 Å) and 4 Sb at 3.50 Å"}, "shortest_distances_of_other_pairs_Å": {"Zr–Zr": 3.93, "Cu–Cu": 3.93}, "lowest_mixture_of_other_formulas": [{"formula": "Zr4CuSb7", "space_group": "P4bm", "share_of_atoms": 0.667, "formation_energy_eV_per_atom": -0.619, "structure_is_from": "the Materials Project"}, {"formula": "ZrSb", "space_group": "Cmcm", "share_of_atoms": 0.222, "formation_energy_eV_per_atom": -0.814, "structure_is_from": "the Materials Project"}, {"formula": "Cu", "share_of_atoms": 0.111}], "energy_above_that_mixture_meV_per_atom": 65}, "measured": ["Measured at an unlisted temperature: a = 3.940 Å and c = 8.697 Å (Journal of Alloys and Compounds 317, 284, 2001; COD 1526689). The relaxed volume is 1.4% smaller. In the measured cell, the relaxed fractional coordinates put every atom within 0.06 Å of its measured place.", "Measured: volume 22.51 Å³/atom (diffraction)."], "notes_on_the_results": {"notes": ["The relaxed crystal is itself among the listed phases, one from the Materials Project, and the Materials Project or the COD lists a sample in its space group.", "No lower state came from starting with parallel or opposed spins."]}, "run_times": {"relaxation_and_ground_state": ["r²SCAN single point, 10 runs: from 4 s (6 atoms, 256 k-points, light settings) to 1.7 min (6 atoms, 256 k-points, spin-polarised, light settings) on 4 vCPUs (AMD EPYC), summing to 6.6 min.", "r²SCAN single point (12 atoms, 128 k-points, spin-polarised, light settings): 20 s on 16 vCPUs (AMD EPYC).", "r²SCAN relaxation (6 atoms, 294 k-points, 5 steps): 58 s on 4 vCPUs (AMD EPYC).", "r²SCAN relaxation (6 atoms, 648 k-points, 4 steps): 14 s on 16 vCPUs (AMD EPYC).", "r²SCAN single point with band energies (6 atoms, 384 k-points, bands at 164 k-points): 37 s on 4 vCPUs (AMD EPYC).", "r²SCAN single point with density of states (6 atoms, 128 k-points, 1,024-point k-mesh for the density of states): 21 s on 4 vCPUs (AMD EPYC).", "r²SCAN+SOC single point with density of states (6 atoms, 128 k-points, 1,024-point k-mesh for the density of states): 20 s on 16 vCPUs (AMD EPYC).", "Together these used 49 vCPU-minutes."]}}